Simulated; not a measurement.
{"formula": "Li2BaAs2", "space_group": "I4/mmm", "property": "spin–orbit splittings at the band edges", "method": {"name": "r²SCAN with spin–orbit coupling", "program": "dft", "known_error": "In our tests on 11 semiconductors with no atom heavier than tellurium, r²SCAN's split-off energies were typically 5% under the measured ones (in Carrier and Wei, arXiv:cond-mat/0403409), while its gaps are usually too narrow, and its spin splittings have had only one test against measurement (Sakano et al., arXiv:1205.3005)."}, "notes": ["The bands, and so the gap, were made self-consistent with spin–orbit coupling, with no atom moved.", "The crystal has an inversion, which with time reversal keeps every level twofold, so no band's spins are split.", "Coordinates of k are in the reciprocal axes of the conventional cell."], "caution": "The crystal's structure or ground state is in some doubt; see the notes after the results.", "structure": {"cell": {"a": 4.547, "c": 10.667}, "sites": [["Li", "4d", 0, 0.5, 0.25], ["Ba", "2a", 0, 0, 0], ["As", "4e", 0, 0, 0.3815]], "relaxed_in": "r²SCAN", "starting_structure": "a calculated one from the Open Quantum Materials Database"}, "values": {"r²SCAN_gap_without_the_coupling_eV": 0.36, "r²SCAN_gap_with_the_coupling_eV": 0.33, "valence_top_at": "zone-boundary point k = (0, 0, 1)", "conduction_bottom_at": "zone-boundary point k = (0.5, 0.5, 0.5)", "valence_spin_splitting_meV": 0, "valence_spin_splitting_coefficient_α_eV_Å": 0, "conduction_spin_splitting_meV": 0, "conduction_spin_splitting_coefficient_α_eV_Å": 0}, "ground_state": {"method": "r²SCAN", "program": "dft", "energy_above_hull_meV_per_atom": 0, "magnetic_order": "none"}, "notes_on_the_results": {"notes": ["Without the coupling, neither edge is a threefold level that lies clear of the other bands, so no split-off energy is given.", "The remaining notes are on the crystal's structure and ground state.", "In r²SCAN, a gap as narrow as this crystal's is often half the real one, or less."]}, "run_times": {"this_property": ["r²SCAN+SOC single point with band energies (5 atoms, 147 k-points, with a search for the band edges over many further k-points): 9 s on 16 vCPUs (Intel Xeon)."]}}